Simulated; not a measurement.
{"formula": "LaGa2Ge2", "space_group": "I4/mmm", "property": "plasma frequency and Fermi velocity", "method": {"name": "r²SCAN", "program": "The DFT code and BoltzTraP2 26.3.1", "known_error": "In our tests on 28 metals, its plasma frequencies missed the measured ones by 13% in the median and were mostly too high, most of all in the magnets Fe and FeSn, at 1.7 and 2.6 times the measured."}, "notes": ["BoltzTraP2 interpolated the bands from 452 irreducible k-points. The sums over the Fermi surface are at 300 K, without spin–orbit coupling. The plasma frequency is Drude's, unscreened. All electrons are taken to have one mean free path λ, which isn't calculated. Correlations that make electrons heavier are left out."], "caution": "The crystal's structure or ground state is in some doubt; see the notes after the results.", "structure": {"cell": {"a": 4.786, "c": 9.264}, "sites": [["La", "2a", 0, 0, 0], ["Ga", "4e", 0, 0, 0.3656], ["Ge", "4d", 0, 0.5, 0.25]], "relaxed_in": "r²SCAN", "starting_structure": "a calculated one from the Open Quantum Materials Database"}, "values": {"plasma_frequency_eV": 6.32, "rms_fermi_velocity_1e5_m_per_s": 9.29, "resistivity_times_mean_free_path_1e-16_ohm_m2": 12.6, "lowest_plasma_frequency_eV": 2.68, "highest_plasma_frequency_eV": 7.5, "resistivity_times_mean_free_path_along_best_axis_1e-16_ohm_m2": 9.37, "resistivity_times_mean_free_path_along_worst_axis_1e-16_ohm_m2": 41.7}, "ground_state": {"method": "r²SCAN", "program": "dft", "energy_above_hull_meV_per_atom": 92, "magnetic_order": "none"}, "notes_on_the_results": {"notes": ["The plasma frequency is 7.50 eV in the ab plane and 2.68 along c, with a root mean square of 6.32. On their own k-mesh, these sums have 0.38 states per eV and atom at the Fermi level.", "The resistivity times λ is 9.37 × 10⁻¹⁶ Ω m² in the ab plane and 41.7 along c, with a harmonic mean of 12.6.", "The remaining notes are on the crystal's structure and ground state.", "Another structure of this formula, one built by analogy with a form of LaAl₂Ge₂, in space group P-3m1, lies 55 meV per atom below the crystal."]}, "run_times": {"this_property": ["r²SCAN single point with band energies, 4 runs (5 atoms, 432 k-points): from 15 s (bands at 84 k-points) to 36 s (bands at 320 k-points) on 4 vCPUs (Intel Xeon), summing to 99 s.", "r²SCAN single point with band energies (5 atoms, 432 k-points, bands at 452 k-points): 14 s on 16 vCPUs (Intel Xeon).", "BoltzTraP2, band interpolation and Boltzmann transport, 3 runs (5 atoms, 5 bands): from 14 s (84 irreducible k-points) to 20 s (180 irreducible k-points) on 4 vCPUs (AMD EPYC), summing to 50 s.", "Together these used 14 vCPU-minutes."]}}